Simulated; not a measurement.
{"series": "Pairs of H in oxygen vacancies in amorphous In–Ga–Zn oxide (In:Ga:Zn = 3:1:1)", "what_changes": "the site, named by the metals about the O that was taken out", "about": "These values are gathered from the members' own records, and the series may have further members that aren't given here. A pair of members is compared in the methods that have both. The methods disagree on it if two put it in opposite orders, each by more than any stated margin, and it's otherwise too close to tell if one is within that margin. Signs are counted likewise. A percentage is null where the mean size is within the margin. Agreement between methods doesn't show that they're right.", "quantities": [{"quantity": "the level (+2/0) from the conduction edge, in eV", "methods_and_checks": ["Plane-wave PAW DFT, in periodic amorphous cells of about 72 metal atoms that a learned potential quenched and r²SCAN relaxed. r²SCAN found the structures, and the hybrids are single points there. DD-PBE0 has 1/ε∞ of exact exchange, and HISS is a double range-separated hybrid. \"HSE06, relaxed\" is no single point, but has each structure converged again in HSE06. At each charge DFT relaxed starting structures about the site, and for a full shell that stayed there a learned potential proposed more. The lowest form at the site was taken, which needn't be the lowest in the cell. Where hops were searched, it then settled, step by step, into any lower minimum that it reaches with its electrons kept, either over less than 0.2 eV or, if that minimum is no hop away, by a way no higher than its lowest hop. Values are for the settled form unless they say otherwise. At charge 0 only forms with both H on metals were searched, and others may lie lower. At +2, which was searched less widely, the pair is H₂, or one H on metal with a hydroxyl near it. A formation energy has the Fermi level at the conduction edge, counts O from ½O₂ and H from ½H₂ at rest, and has Kumagai and Oba's correction for a charge's images. A level (q/q′) is the Fermi level at which those charges tie. Levels are counted from the same method's conduction edge in the perfect cell, with its atoms at rest, so a negative one is in the gap and a positive one in the band. A site that has no such form, as one that traps nothing, has no value. From each method's conduction edge, 29 levels lay on average 0.57 eV higher in r²SCAN than in the RPA with G₀W₀'s edge, and 0.40 higher in HSE06 (19 and 14% of G₀W₀'s gap). DD-PBE0's and HISS's differed from the RPA's by 2 and 5% of it (root mean squares), though their gaps are 17% wider. In a larger sample r²SCAN's offset from the RPA was about 60% greater in Ga₂O₃ than in In-rich films, and HSE06's 35% (from seven and eight levels), so both probably understate a fall in levels with Ga. Shallow forms may ionise in a larger cell, and are commonest in films with little Ga. We found no measured thermodynamic level or formation energy of this defect in an amorphous film, so those and their trends with composition are unchecked. HSE06's gap of amorphous InGaZnO₄ is 21% under measured ones, and DD-PBE0's and HISS's are 8 to 9% over."], "members": [{"member": "cell 1, site 124 (In3)", "r²SCAN": 0.91, "HSE06": 0.82, "DD-PBE0": 0.48, "HISS": 0.56, "HSE06, relaxed": 0.79}, {"member": "cell 2, site 159 (In2Zn2)", "r²SCAN": 0.86, "HSE06": 0.71, "DD-PBE0": 0.38, "HISS": 0.33, "HSE06, relaxed": 0.68}, {"member": "cell 3, site 136 (In3Ga)", "r²SCAN": 1.14, "HSE06": 0.98, "DD-PBE0": 0.64, "HISS": 0.59, "HSE06, relaxed": 0.93}, {"member": "cell 4, site 144 (InZn3)", "r²SCAN": 0.61, "HSE06": 0.45, "DD-PBE0": 0.1, "HISS": 0.04, "HSE06, relaxed": 0.4}, {"member": "cell 5, site 107 (In3Zn)", "r²SCAN": 0.99, "HSE06": 0.83, "DD-PBE0": 0.49, "HISS": 0.45, "HSE06, relaxed": 0.81}, {"member": "cell 6, site 84 (In4)", "r²SCAN": 1.11, "HSE06": 0.96, "DD-PBE0": 0.62, "HISS": 0.61}, {"member": "cell 7, site 113 (In2Ga)", "r²SCAN": 1.02, "HSE06": 0.9, "DD-PBE0": 0.56, "HISS": 0.52, "HSE06, relaxed": 0.86}, {"member": "cell 8, site 148 (InGa2)", "r²SCAN": 1.51, "HSE06": 1.37, "DD-PBE0": 1.03, "HISS": 0.98, "HSE06, relaxed": 1.35}], "agreement": {"margin": 0.05, "all methods": {"on_each_member's_sign": {"agree": 7, "disagree": 0, "too_close_to_tell": 1}, "on_each_pair's_order": {"agree": 21, "disagree": 1, "too_close_to_tell": 6}}, "HSE06 against r²SCAN": {"on_each_member's_sign": {"agree": 8, "disagree": 0}, "on_each_pair's_order": {"agree": 24, "disagree": 0, "too_close_to_tell": 4}, "mean_difference": -0.141, "mean_absolute_difference_as_percent_of_the_mean_size": 13.9, "mean_absolute_difference_in_changes_between_members_as_percent_of_their_mean_size": 9.0}, "DD-PBE0 against r²SCAN": {"on_each_member's_sign": {"agree": 8, "disagree": 0}, "on_each_pair's_order": {"agree": 24, "disagree": 0, "too_close_to_tell": 4}, "mean_difference": -0.481, "mean_absolute_difference_as_percent_of_the_mean_size": 47.2, "mean_absolute_difference_in_changes_between_members_as_percent_of_their_mean_size": 10.0}, "HISS against r²SCAN": {"on_each_member's_sign": {"agree": 7, "disagree": 0, "too_close_to_tell": 1}, "on_each_pair's_order": {"agree": 21, "disagree": 1, "too_close_to_tell": 6}, "mean_difference": -0.509, "mean_absolute_difference_as_percent_of_the_mean_size": 49.9, "mean_absolute_difference_in_changes_between_members_as_percent_of_their_mean_size": 22.9}, "HSE06, relaxed against r²SCAN": {"on_each_member's_sign": {"agree": 7, "disagree": 0}, "on_each_pair's_order": {"agree": 18, "disagree": 0, "too_close_to_tell": 3}, "mean_difference": -0.174, "mean_absolute_difference_as_percent_of_the_mean_size": 17.3, "mean_absolute_difference_in_changes_between_members_as_percent_of_their_mean_size": 11.6}}}, {"quantity": "the level (+2/0) from the conduction edge once each charge has made the most downhill of its lowest few hops, if any, in eV", "methods_and_checks": ["Plane-wave PAW DFT, in periodic amorphous cells of about 72 metal atoms that a learned potential quenched and r²SCAN relaxed. r²SCAN found the structures, and the hybrids are single points there. DD-PBE0 has 1/ε∞ of exact exchange, and HISS is a double range-separated hybrid. \"HSE06, relaxed\" is no single point, but has each structure converged again in HSE06. At each charge DFT relaxed starting structures about the site, and for a full shell that stayed there a learned potential proposed more. The lowest form at the site was taken, which needn't be the lowest in the cell. Where hops were searched, it then settled, step by step, into any lower minimum that it reaches with its electrons kept, either over less than 0.2 eV or, if that minimum is no hop away, by a way no higher than its lowest hop. Values are for the settled form unless they say otherwise. At charge 0 only forms with both H on metals were searched, and others may lie lower. At +2, which was searched less widely, the pair is H₂, or one H on metal with a hydroxyl near it. A formation energy has the Fermi level at the conduction edge, counts O from ½O₂ and H from ½H₂ at rest, and has Kumagai and Oba's correction for a charge's images. A level (q/q′) is the Fermi level at which those charges tie. Levels are counted from the same method's conduction edge in the perfect cell, with its atoms at rest, so a negative one is in the gap and a positive one in the band. A site that has no such form, as one that traps nothing, has no value. From each method's conduction edge, 29 levels lay on average 0.57 eV higher in r²SCAN than in the RPA with G₀W₀'s edge, and 0.40 higher in HSE06 (19 and 14% of G₀W₀'s gap). DD-PBE0's and HISS's differed from the RPA's by 2 and 5% of it (root mean squares), though their gaps are 17% wider. In a larger sample r²SCAN's offset from the RPA was about 60% greater in Ga₂O₃ than in In-rich films, and HSE06's 35% (from seven and eight levels), so both probably understate a fall in levels with Ga. Shallow forms may ionise in a larger cell, and are commonest in films with little Ga. We found no measured thermodynamic level or formation energy of this defect in an amorphous film, so those and their trends with composition are unchecked. HSE06's gap of amorphous InGaZnO₄ is 21% under measured ones, and DD-PBE0's and HISS's are 8 to 9% over."], "members": [{"member": "cell 1, site 124 (In3)", "r²SCAN": 0.51, "HSE06": 0.37, "DD-PBE0": 0.03, "HISS": 0.14, "HSE06, relaxed": 0.34}, {"member": "cell 2, site 159 (In2Zn2)", "r²SCAN": 0.8, "HSE06": 0.59, "DD-PBE0": 0.26, "HISS": 0.29, "HSE06, relaxed": 0.55}, {"member": "cell 3, site 136 (In3Ga)", "r²SCAN": 1.02, "HSE06": 0.9, "DD-PBE0": 0.59, "HISS": 0.72, "HSE06, relaxed": 0.82}, {"member": "cell 4, site 144 (InZn3)", "r²SCAN": 0.61, "HSE06": 0.45, "DD-PBE0": 0.1, "HISS": 0.04, "HSE06, relaxed": 0.4}, {"member": "cell 5, site 107 (In3Zn)", "r²SCAN": 0.89, "HSE06": 0.79, "DD-PBE0": 0.44, "HISS": 0.44, "HSE06, relaxed": 0.76}, {"member": "cell 6, site 84 (In4)", "r²SCAN": 1.11, "HSE06": 0.96, "DD-PBE0": 0.62, "HISS": 0.61}, {"member": "cell 7, site 113 (In2Ga)", "r²SCAN": 0.54, "HSE06": 0.39, "DD-PBE0": 0.04, "HISS": 0.06, "HSE06, relaxed": 0.34}, {"member": "cell 8, site 148 (InGa2)", "r²SCAN": 1.41, "HSE06": 1.35, "DD-PBE0": 1.02, "HISS": 1.09, "HSE06, relaxed": 1.34}], "agreement": {"margin": 0.05, "all methods": {"on_each_member's_sign": {"agree": 5, "disagree": 0, "too_close_to_tell": 3}, "on_each_pair's_order": {"agree": 24, "disagree": 2, "too_close_to_tell": 2}}, "HSE06 against r²SCAN": {"on_each_member's_sign": {"agree": 8, "disagree": 0}, "on_each_pair's_order": {"agree": 27, "disagree": 0, "too_close_to_tell": 1}, "mean_difference": -0.136, "mean_absolute_difference_as_percent_of_the_mean_size": 15.8, "mean_absolute_difference_in_changes_between_members_as_percent_of_their_mean_size": 13.8}, "DD-PBE0 against r²SCAN": {"on_each_member's_sign": {"agree": 6, "disagree": 0, "too_close_to_tell": 2}, "on_each_pair's_order": {"agree": 26, "disagree": 0, "too_close_to_tell": 2}, "mean_difference": -0.474, "mean_absolute_difference_as_percent_of_the_mean_size": 55.0, "mean_absolute_difference_in_changes_between_members_as_percent_of_their_mean_size": 15.4}, "HISS against r²SCAN": {"on_each_member's_sign": {"agree": 7, "disagree": 0, "too_close_to_tell": 1}, "on_each_pair's_order": {"agree": 24, "disagree": 2, "too_close_to_tell": 2}, "mean_difference": -0.438, "mean_absolute_difference_as_percent_of_the_mean_size": 50.8, "mean_absolute_difference_in_changes_between_members_as_percent_of_their_mean_size": 31.1}, "HSE06, relaxed against r²SCAN": {"on_each_member's_sign": {"agree": 7, "disagree": 0}, "on_each_pair's_order": {"agree": 20, "disagree": 0, "too_close_to_tell": 1}, "mean_difference": -0.176, "mean_absolute_difference_as_percent_of_the_mean_size": 21.3, "mean_absolute_difference_in_changes_between_members_as_percent_of_their_mean_size": 18.5}}}, {"quantity": "the formation energy at charge +2, in eV", "methods_and_checks": ["Plane-wave PAW DFT, in periodic amorphous cells of about 72 metal atoms that a learned potential quenched and r²SCAN relaxed. r²SCAN found the structures, and the hybrids are single points there. DD-PBE0 has 1/ε∞ of exact exchange, and HISS is a double range-separated hybrid. \"HSE06, relaxed\" is no single point, but has each structure converged again in HSE06. At each charge DFT relaxed starting structures about the site, and for a full shell that stayed there a learned potential proposed more. The lowest form at the site was taken, which needn't be the lowest in the cell. Where hops were searched, it then settled, step by step, into any lower minimum that it reaches with its electrons kept, either over less than 0.2 eV or, if that minimum is no hop away, by a way no higher than its lowest hop. Values are for the settled form unless they say otherwise. At charge 0 only forms with both H on metals were searched, and others may lie lower. At +2, which was searched less widely, the pair is H₂, or one H on metal with a hydroxyl near it. A formation energy has the Fermi level at the conduction edge, counts O from ½O₂ and H from ½H₂ at rest, and has Kumagai and Oba's correction for a charge's images. A level (q/q′) is the Fermi level at which those charges tie. Levels are counted from the same method's conduction edge in the perfect cell, with its atoms at rest, so a negative one is in the gap and a positive one in the band. A site that has no such form, as one that traps nothing, has no value. From each method's conduction edge, 29 levels lay on average 0.57 eV higher in r²SCAN than in the RPA with G₀W₀'s edge, and 0.40 higher in HSE06 (19 and 14% of G₀W₀'s gap). DD-PBE0's and HISS's differed from the RPA's by 2 and 5% of it (root mean squares), though their gaps are 17% wider. In a larger sample r²SCAN's offset from the RPA was about 60% greater in Ga₂O₃ than in In-rich films, and HSE06's 35% (from seven and eight levels), so both probably understate a fall in levels with Ga. Shallow forms may ionise in a larger cell, and are commonest in films with little Ga. We found no measured thermodynamic level or formation energy of this defect in an amorphous film, so those and their trends with composition are unchecked. HSE06's gap of amorphous InGaZnO₄ is 21% under measured ones, and DD-PBE0's and HISS's are 8 to 9% over."], "members": [{"member": "cell 1, site 124 (In3)", "r²SCAN": 1.51, "HSE06": 1.5, "DD-PBE0": 2.16, "HISS": 2.12, "HSE06, relaxed": 1.56}, {"member": "cell 2, site 159 (In2Zn2)", "r²SCAN": 2.34, "HSE06": 2.48, "DD-PBE0": 3.16, "HISS": 3.45, "HSE06, relaxed": 2.56}, {"member": "cell 3, site 136 (In3Ga)", "r²SCAN": 2.47, "HSE06": 2.58, "DD-PBE0": 3.28, "HISS": 3.6, "HSE06, relaxed": 2.69}, {"member": "cell 4, site 144 (InZn3)", "r²SCAN": 1.91, "HSE06": 2.07, "DD-PBE0": 2.77, "HISS": 3.05, "HSE06, relaxed": 2.17}, {"member": "cell 5, site 107 (In3Zn)", "r²SCAN": 2.59, "HSE06": 2.77, "DD-PBE0": 3.47, "HISS": 3.8, "HSE06, relaxed": 2.83}, {"member": "cell 6, site 84 (In4)", "r²SCAN": 2.19, "HSE06": 2.32, "DD-PBE0": 3.0, "HISS": 3.28, "HSE06, relaxed": 2.41}, {"member": "cell 7, site 113 (In2Ga)", "r²SCAN": 1.98, "HSE06": 1.94, "DD-PBE0": 2.6, "HISS": 2.62, "HSE06, relaxed": 2.01}, {"member": "cell 8, site 148 (InGa2)", "r²SCAN": 0.76, "HSE06": 0.88, "DD-PBE0": 1.56, "HISS": 1.78, "HSE06, relaxed": 0.93}], "agreement": {"margin": 0.05, "all methods": {"on_each_member's_sign": {"agree": 8, "disagree": 0}, "on_each_pair's_order": {"agree": 27, "disagree": 1}}, "HSE06 against r²SCAN": {"on_each_member's_sign": {"agree": 8, "disagree": 0}, "on_each_pair's_order": {"agree": 27, "disagree": 1}, "mean_difference": 0.0987, "mean_absolute_difference_as_percent_of_the_mean_size": 5.7, "mean_absolute_difference_in_changes_between_members_as_percent_of_their_mean_size": 13.0}, "DD-PBE0 against r²SCAN": {"on_each_member's_sign": {"agree": 8, "disagree": 0}, "on_each_pair's_order": {"agree": 27, "disagree": 1}, "mean_difference": 0.781, "mean_absolute_difference_as_percent_of_the_mean_size": 39.7, "mean_absolute_difference_in_changes_between_members_as_percent_of_their_mean_size": 15.3}, "HISS against r²SCAN": {"on_each_member's_sign": {"agree": 8, "disagree": 0}, "on_each_pair's_order": {"agree": 27, "disagree": 1}, "mean_difference": 0.994, "mean_absolute_difference_as_percent_of_the_mean_size": 50.5, "mean_absolute_difference_in_changes_between_members_as_percent_of_their_mean_size": 36.9}, "HSE06, relaxed against r²SCAN": {"on_each_member's_sign": {"agree": 8, "disagree": 0}, "on_each_pair's_order": {"agree": 27, "disagree": 1}, "mean_difference": 0.176, "mean_absolute_difference_as_percent_of_the_mean_size": 9.0, "mean_absolute_difference_in_changes_between_members_as_percent_of_their_mean_size": 14.2}}}, {"quantity": "the formation energy at charge 0, in eV", "methods_and_checks": ["Plane-wave PAW DFT, in periodic amorphous cells of about 72 metal atoms that a learned potential quenched and r²SCAN relaxed. r²SCAN found the structures, and the hybrids are single points there. DD-PBE0 has 1/ε∞ of exact exchange, and HISS is a double range-separated hybrid. \"HSE06, relaxed\" is no single point, but has each structure converged again in HSE06. At each charge DFT relaxed starting structures about the site, and for a full shell that stayed there a learned potential proposed more. The lowest form at the site was taken, which needn't be the lowest in the cell. Where hops were searched, it then settled, step by step, into any lower minimum that it reaches with its electrons kept, either over less than 0.2 eV or, if that minimum is no hop away, by a way no higher than its lowest hop. Values are for the settled form unless they say otherwise. At charge 0 only forms with both H on metals were searched, and others may lie lower. At +2, which was searched less widely, the pair is H₂, or one H on metal with a hydroxyl near it. A formation energy has the Fermi level at the conduction edge, counts O from ½O₂ and H from ½H₂ at rest, and has Kumagai and Oba's correction for a charge's images. A level (q/q′) is the Fermi level at which those charges tie. Levels are counted from the same method's conduction edge in the perfect cell, with its atoms at rest, so a negative one is in the gap and a positive one in the band. A site that has no such form, as one that traps nothing, has no value. From each method's conduction edge, 29 levels lay on average 0.57 eV higher in r²SCAN than in the RPA with G₀W₀'s edge, and 0.40 higher in HSE06 (19 and 14% of G₀W₀'s gap). DD-PBE0's and HISS's differed from the RPA's by 2 and 5% of it (root mean squares), though their gaps are 17% wider. In a larger sample r²SCAN's offset from the RPA was about 60% greater in Ga₂O₃ than in In-rich films, and HSE06's 35% (from seven and eight levels), so both probably understate a fall in levels with Ga. Shallow forms may ionise in a larger cell, and are commonest in films with little Ga. We found no measured thermodynamic level or formation energy of this defect in an amorphous film, so those and their trends with composition are unchecked. HSE06's gap of amorphous InGaZnO₄ is 21% under measured ones, and DD-PBE0's and HISS's are 8 to 9% over."], "members": [{"member": "cell 1, site 124 (In3)", "r²SCAN": 3.33, "HSE06": 3.13, "DD-PBE0": 3.13, "HISS": 3.24, "HSE06, relaxed": 3.13}, {"member": "cell 2, site 159 (In2Zn2)", "r²SCAN": 4.07, "HSE06": 3.91, "DD-PBE0": 3.91, "HISS": 4.12, "HSE06, relaxed": 3.91}, {"member": "cell 3, site 136 (In3Ga)", "r²SCAN": 4.75, "HSE06": 4.54, "DD-PBE0": 4.55, "HISS": 4.79, "HSE06, relaxed": 4.55}, {"member": "cell 4, site 144 (InZn3)", "r²SCAN": 3.13, "HSE06": 2.97, "DD-PBE0": 2.97, "HISS": 3.13, "HSE06, relaxed": 2.97}, {"member": "cell 5, site 107 (In3Zn)", "r²SCAN": 4.57, "HSE06": 4.44, "DD-PBE0": 4.45, "HISS": 4.7, "HSE06, relaxed": 4.44}, {"member": "cell 6, site 84 (In4)", "r²SCAN": 4.4, "HSE06": 4.23, "DD-PBE0": 4.24, "HISS": 4.5}, {"member": "cell 7, site 113 (In2Ga)", "r²SCAN": 4.01, "HSE06": 3.74, "DD-PBE0": 3.72, "HISS": 3.67, "HSE06, relaxed": 3.73}, {"member": "cell 8, site 148 (InGa2)", "r²SCAN": 3.78, "HSE06": 3.62, "DD-PBE0": 3.61, "HISS": 3.74, "HSE06, relaxed": 3.62}], "agreement": {"margin": 0.05, "all methods": {"on_each_member's_sign": {"agree": 8, "disagree": 0}, "on_each_pair's_order": {"agree": 27, "disagree": 1}}, "HSE06 against r²SCAN": {"on_each_member's_sign": {"agree": 8, "disagree": 0}, "on_each_pair's_order": {"agree": 28, "disagree": 0}, "mean_difference": -0.182, "mean_absolute_difference_as_percent_of_the_mean_size": 4.6, "mean_absolute_difference_in_changes_between_members_as_percent_of_their_mean_size": 7.0}, "DD-PBE0 against r²SCAN": {"on_each_member's_sign": {"agree": 8, "disagree": 0}, "on_each_pair's_order": {"agree": 28, "disagree": 0}, "mean_difference": -0.182, "mean_absolute_difference_as_percent_of_the_mean_size": 4.6, "mean_absolute_difference_in_changes_between_members_as_percent_of_their_mean_size": 7.8}, "HISS against r²SCAN": {"on_each_member's_sign": {"agree": 8, "disagree": 0}, "on_each_pair's_order": {"agree": 27, "disagree": 1}, "mean_difference": -0.0187, "mean_absolute_difference_as_percent_of_the_mean_size": 2.5, "mean_absolute_difference_in_changes_between_members_as_percent_of_their_mean_size": 23.4}, "HSE06, relaxed against r²SCAN": {"on_each_member's_sign": {"agree": 7, "disagree": 0}, "on_each_pair's_order": {"agree": 21, "disagree": 0}, "mean_difference": -0.184, "mean_absolute_difference_as_percent_of_the_mean_size": 4.7, "mean_absolute_difference_in_changes_between_members_as_percent_of_their_mean_size": 7.5}}}, {"quantity": "the energy of filling the same site's vacancy from H₂, from charge 0 to 0, for each H and with electrons at the conduction edge, in eV", "methods_and_checks": ["Plane-wave PAW DFT, in periodic amorphous cells of about 72 metal atoms that a learned potential quenched and r²SCAN relaxed. r²SCAN found the structures, and the hybrids are single points there. DD-PBE0 has 1/ε∞ of exact exchange, and HISS is a double range-separated hybrid. \"HSE06, relaxed\" is no single point, but has each structure converged again in HSE06. At each charge DFT relaxed starting structures about the site, and for a full shell that stayed there a learned potential proposed more. The lowest form at the site was taken, which needn't be the lowest in the cell. Where hops were searched, it then settled, step by step, into any lower minimum that it reaches with its electrons kept, either over less than 0.2 eV or, if that minimum is no hop away, by a way no higher than its lowest hop. Values are for the settled form unless they say otherwise. At charge 0 only forms with both H on metals were searched, and others may lie lower. At +2, which was searched less widely, the pair is H₂, or one H on metal with a hydroxyl near it. A formation energy has the Fermi level at the conduction edge, counts O from ½O₂ and H from ½H₂ at rest, and has Kumagai and Oba's correction for a charge's images. A level (q/q′) is the Fermi level at which those charges tie. Levels are counted from the same method's conduction edge in the perfect cell, with its atoms at rest, so a negative one is in the gap and a positive one in the band. A site that has no such form, as one that traps nothing, has no value. From each method's conduction edge, 29 levels lay on average 0.57 eV higher in r²SCAN than in the RPA with G₀W₀'s edge, and 0.40 higher in HSE06 (19 and 14% of G₀W₀'s gap). DD-PBE0's and HISS's differed from the RPA's by 2 and 5% of it (root mean squares), though their gaps are 17% wider. In a larger sample r²SCAN's offset from the RPA was about 60% greater in Ga₂O₃ than in In-rich films, and HSE06's 35% (from seven and eight levels), so both probably understate a fall in levels with Ga. Shallow forms may ionise in a larger cell, and are commonest in films with little Ga. We found no measured thermodynamic level or formation energy of this defect in an amorphous film, so those and their trends with composition are unchecked. HSE06's gap of amorphous InGaZnO₄ is 21% under measured ones, and DD-PBE0's and HISS's are 8 to 9% over."], "members": [{"member": "cell 1, site 124 (In3)", "r²SCAN": 0.25, "HSE06": 0.31, "DD-PBE0": 0.29, "HISS": 0.22, "HSE06, relaxed": 0.3}, {"member": "cell 2, site 159 (In2Zn2)", "r²SCAN": 0.03, "HSE06": 0.06, "DD-PBE0": 0.04, "HISS": -0.11, "HSE06, relaxed": 0.1}, {"member": "cell 3, site 136 (In3Ga)", "r²SCAN": 0.35, "HSE06": 0.42, "DD-PBE0": 0.41, "HISS": 0.39, "HSE06, relaxed": 0.43}, {"member": "cell 4, site 144 (InZn3)", "r²SCAN": 0.04, "HSE06": 0.03, "DD-PBE0": 0.01, "HISS": -0.14, "HSE06, relaxed": 0.03}, {"member": "cell 5, site 107 (In3Zn)", "note": "The bare vacancy is shallow in r²SCAN.", "r²SCAN": 0.29, "HSE06": 0.29, "DD-PBE0": 0.26, "HISS": 0.12, "HSE06, relaxed": 0.31}, {"member": "cell 6, site 84 (In4)", "r²SCAN": 0.23, "HSE06": 0.27, "DD-PBE0": 0.25, "HISS": 0.16}, {"member": "cell 7, site 113 (In2Ga)", "r²SCAN": 0.41, "HSE06": 0.48, "DD-PBE0": 0.47, "HISS": 0.41, "HSE06, relaxed": 0.47}, {"member": "cell 8, site 148 (InGa2)", "note": "The bare vacancy is shallow in r²SCAN.", "r²SCAN": 0.02, "HSE06": 0.04, "DD-PBE0": 0.01, "HISS": -0.14, "HSE06, relaxed": 0.05}], "agreement": {"margin": 0.05, "all methods": {"on_each_member's_sign": {"agree": 5, "disagree": 1, "too_close_to_tell": 2}, "on_each_pair's_order": {"agree": 21, "disagree": 0, "too_close_to_tell": 7}}, "HSE06 against r²SCAN": {"on_each_member's_sign": {"agree": 5, "disagree": 0, "too_close_to_tell": 3}, "on_each_pair's_order": {"agree": 22, "disagree": 0, "too_close_to_tell": 6}, "mean_difference": 0.035, "mean_absolute_difference_as_percent_of_the_mean_size": 18.5, "mean_absolute_difference_in_changes_between_members_as_percent_of_their_mean_size": 20.4}, "DD-PBE0 against r²SCAN": {"on_each_member's_sign": {"agree": 5, "disagree": 0, "too_close_to_tell": 3}, "on_each_pair's_order": {"agree": 22, "disagree": 0, "too_close_to_tell": 6}, "mean_difference": 0.015, "mean_absolute_difference_as_percent_of_the_mean_size": 16.0, "mean_absolute_difference_in_changes_between_members_as_percent_of_their_mean_size": 24.3}, "HISS against r²SCAN": {"on_each_member's_sign": {"agree": 5, "disagree": 0, "too_close_to_tell": 3}, "on_each_pair's_order": {"agree": 21, "disagree": 0, "too_close_to_tell": 7}, "mean_difference": -0.0887, "mean_absolute_difference_as_percent_of_the_mean_size": 48.8, "mean_absolute_difference_in_changes_between_members_as_percent_of_their_mean_size": 55.9}, "HSE06, relaxed against r²SCAN": {"on_each_member's_sign": {"agree": 4, "disagree": 0, "too_close_to_tell": 3}, "on_each_pair's_order": {"agree": 16, "disagree": 0, "too_close_to_tell": 5}, "mean_difference": 0.0429, "mean_absolute_difference_as_percent_of_the_mean_size": 23.0, "mean_absolute_difference_in_changes_between_members_as_percent_of_their_mean_size": 19.4}}}, {"quantity": "the energy of filling the same site's vacancy from H₂, from charge +2 to 0, for each H and with electrons at the conduction edge, in eV", "methods_and_checks": ["Plane-wave PAW DFT, in periodic amorphous cells of about 72 metal atoms that a learned potential quenched and r²SCAN relaxed. r²SCAN found the structures, and the hybrids are single points there. DD-PBE0 has 1/ε∞ of exact exchange, and HISS is a double range-separated hybrid. \"HSE06, relaxed\" is no single point, but has each structure converged again in HSE06. At each charge DFT relaxed starting structures about the site, and for a full shell that stayed there a learned potential proposed more. The lowest form at the site was taken, which needn't be the lowest in the cell. Where hops were searched, it then settled, step by step, into any lower minimum that it reaches with its electrons kept, either over less than 0.2 eV or, if that minimum is no hop away, by a way no higher than its lowest hop. Values are for the settled form unless they say otherwise. At charge 0 only forms with both H on metals were searched, and others may lie lower. At +2, which was searched less widely, the pair is H₂, or one H on metal with a hydroxyl near it. A formation energy has the Fermi level at the conduction edge, counts O from ½O₂ and H from ½H₂ at rest, and has Kumagai and Oba's correction for a charge's images. A level (q/q′) is the Fermi level at which those charges tie. Levels are counted from the same method's conduction edge in the perfect cell, with its atoms at rest, so a negative one is in the gap and a positive one in the band. A site that has no such form, as one that traps nothing, has no value. From each method's conduction edge, 29 levels lay on average 0.57 eV higher in r²SCAN than in the RPA with G₀W₀'s edge, and 0.40 higher in HSE06 (19 and 14% of G₀W₀'s gap). DD-PBE0's and HISS's differed from the RPA's by 2 and 5% of it (root mean squares), though their gaps are 17% wider. In a larger sample r²SCAN's offset from the RPA was about 60% greater in Ga₂O₃ than in In-rich films, and HSE06's 35% (from seven and eight levels), so both probably understate a fall in levels with Ga. Shallow forms may ionise in a larger cell, and are commonest in films with little Ga. We found no measured thermodynamic level or formation energy of this defect in an amorphous film, so those and their trends with composition are unchecked. HSE06's gap of amorphous InGaZnO₄ is 21% under measured ones, and DD-PBE0's and HISS's are 8 to 9% over."], "members": [{"member": "cell 1, site 124 (In3)", "r²SCAN": 0.13, "HSE06": 0.03, "DD-PBE0": -0.32, "HISS": -0.32}, {"member": "cell 2, site 159 (In2Zn2)", "r²SCAN": 0.43, "HSE06": 0.27, "DD-PBE0": -0.08, "HISS": -0.19, "HSE06, relaxed": 0.23}, {"member": "cell 3, site 136 (In3Ga)", "r²SCAN": 0.5, "HSE06": 0.33, "DD-PBE0": -0.02, "HISS": -0.13, "HSE06, relaxed": 0.29}, {"member": "cell 4, site 144 (InZn3)", "r²SCAN": 0.2, "HSE06": 0.08, "DD-PBE0": -0.27, "HISS": -0.32, "HSE06, relaxed": 0.04}, {"member": "cell 5, site 107 (In3Zn)", "r²SCAN": 0.44, "HSE06": 0.27, "DD-PBE0": -0.09, "HISS": -0.19, "HSE06, relaxed": 0.25}, {"member": "cell 6, site 84 (In4)", "r²SCAN": 0.66, "HSE06": 0.5, "DD-PBE0": 0.15, "HISS": 0.07}, {"member": "cell 7, site 113 (In2Ga)", "r²SCAN": 0.54, "HSE06": 0.4, "DD-PBE0": 0.05, "HISS": -0.07, "HSE06, relaxed": 0.38}, {"member": "cell 8, site 148 (InGa2)", "r²SCAN": 1.33, "HSE06": 1.24, "DD-PBE0": 0.89, "HISS": 0.88, "HSE06, relaxed": 1.21}], "agreement": {"margin": 0.05, "all methods": {"on_each_member's_sign": {"agree": 2, "disagree": 6}, "on_each_pair's_order": {"agree": 24, "disagree": 0, "too_close_to_tell": 4}}, "HSE06 against r²SCAN": {"on_each_member's_sign": {"agree": 7, "disagree": 0, "too_close_to_tell": 1}, "on_each_pair's_order": {"agree": 25, "disagree": 0, "too_close_to_tell": 3}, "mean_difference": -0.139, "mean_absolute_difference_as_percent_of_the_mean_size": 26.2, "mean_absolute_difference_in_changes_between_members_as_percent_of_their_mean_size": 9.5}, "DD-PBE0 against r²SCAN": {"on_each_member's_sign": {"agree": 2, "disagree": 4, "too_close_to_tell": 2}, "on_each_pair's_order": {"agree": 25, "disagree": 0, "too_close_to_tell": 3}, "mean_difference": -0.49, "mean_absolute_difference_as_percent_of_the_mean_size": 92.7, "mean_absolute_difference_in_changes_between_members_as_percent_of_their_mean_size": 10.1}, "HISS against r²SCAN": {"on_each_member's_sign": {"agree": 2, "disagree": 6}, "on_each_pair's_order": {"agree": 25, "disagree": 0, "too_close_to_tell": 3}, "mean_difference": -0.562, "mean_absolute_difference_as_percent_of_the_mean_size": 106.4, "mean_absolute_difference_in_changes_between_members_as_percent_of_their_mean_size": 22.4}, "HSE06, relaxed against r²SCAN": {"on_each_member's_sign": {"agree": 5, "disagree": 0, "too_close_to_tell": 1}, "on_each_pair's_order": {"agree": 12, "disagree": 0, "too_close_to_tell": 3}, "mean_difference": -0.173, "mean_absolute_difference_as_percent_of_the_mean_size": 30.2, "mean_absolute_difference_in_changes_between_members_as_percent_of_their_mean_size": 9.9}}}, {"quantity": "the barrier of the lowest hop found at charge 0 (H moves among the metals), in eV", "methods_and_checks": ["Plane-wave PAW DFT, in periodic amorphous cells of about 72 metal atoms that a learned potential quenched and r²SCAN relaxed. r²SCAN found the structures, and the hybrids are single points there. DD-PBE0 has 1/ε∞ of exact exchange, and HISS is a double range-separated hybrid. \"HSE06, relaxed\" is no single point, but has each structure converged again in HSE06. At each charge DFT relaxed starting structures about the site, and for a full shell that stayed there a learned potential proposed more. The lowest form at the site was taken, which needn't be the lowest in the cell. Where hops were searched, it then settled, step by step, into any lower minimum that it reaches with its electrons kept, either over less than 0.2 eV or, if that minimum is no hop away, by a way no higher than its lowest hop. Values are for the settled form unless they say otherwise. At charge 0 only forms with both H on metals were searched, and others may lie lower. At +2, which was searched less widely, the pair is H₂, or one H on metal with a hydroxyl near it. A hop moves an O or H by over 1.5 Å to another site, or changes what an H is bonded to. It keeps any trapped electrons at every minimum and saddle on its way, and in r²SCAN has a barrier back of at least 0.15 eV. Its barrier is r²SCAN's highest saddle over the start, with no zero-point energy or correction for images. Where it has several, those within 0.1 eV of that one were tested too, and some lower ones, as where its prefactor is large. Its rate adds the waiting time over any of them that lengthens the wait by a quarter or more in some method. An untested one may still be the slowest. A rate is along that one way, and counts no time in any minimum but the start. A hop's end may fall further. A single hop may be undone, so these aren't the activation energies of diffusion. A hop is a site's lowest of its sort in r²SCAN, even where the defect would sooner ionise. A site has no value where none of that sort was converged, and may have none where its search suggests a lower one, so those that have one needn't be typical. Nor has it one in a method in which the hop is shallow, with a filled level at its start or a counted saddle over the conduction edge or within 0.3 eV of it. Against the RPA at the same structures, 36 barriers of defects with H were on average 12% lower in r²SCAN, and 7 to 8% in HSE06 and DD-PBE0, while HISS's scattered by 12%. For 24 of bare vacancies, the root mean square difference was 5% in HSE06 and DD-PBE0, 10% in r²SCAN and 14% in HISS. Converged again in cells eight times as large, in r²SCAN at the lower cutoff, 61 barriers moved by 0.10 eV (root mean square; 12% of their mean), and most where the defect rearranges the film widely. Nine more had saddles whose filled level lay over r²SCAN's conduction edge or within 0.3 eV of it, and at least four of those ionised. Even with their electrons kept at the defect, the nine fell by 25% on average (17% in HSE06 at those structures), and two by over 75%. We found no measured barrier or rate that is known to be this defect's, so these values are unchecked. Models of films' anneals and transistors' drift that were built on like calculations have missed their tests against measurements."], "members": [{"member": "cell 1, site 124 (In3)", "r²SCAN": 0.71, "HSE06": 0.67, "DD-PBE0": 0.68, "HISS": 0.71, "HSE06, relaxed": 0.68}, {"member": "cell 2, site 159 (In2Zn2)", "r²SCAN": 0.48, "HSE06": 0.54, "DD-PBE0": 0.55, "HISS": 0.63, "HSE06, relaxed": 0.52}, {"member": "cell 3, site 136 (In3Ga)", "r²SCAN": 0.4, "HSE06": 0.58, "DD-PBE0": 0.6, "HISS": 0.82, "HSE06, relaxed": 0.59}, {"member": "cell 4, site 144 (InZn3)", "r²SCAN": 1.25, "HSE06": 1.29, "DD-PBE0": 1.29, "HISS": 1.31, "HSE06, relaxed": 1.28}, {"member": "cell 5, site 107 (In3Zn)", "r²SCAN": 0.35, "HSE06": 0.4, "DD-PBE0": 0.41, "HISS": 0.48, "HSE06, relaxed": 0.4}, {"member": "cell 6, site 84 (In4)", "r²SCAN": 0.3, "HSE06": 0.32, "DD-PBE0": 0.32, "HISS": 0.38}, {"member": "cell 7, site 113 (In2Ga)", "r²SCAN": 0.28, "HSE06": 0.33, "DD-PBE0": 0.34, "HISS": 0.54, "HSE06, relaxed": 0.37}, {"member": "cell 8, site 148 (InGa2)", "r²SCAN": 0.41, "HSE06": 0.5, "DD-PBE0": 0.51, "HISS": 0.65, "HSE06, relaxed": 0.5}], "agreement": {"margin": 0.05, "all methods": {"on_each_member's_sign": {"agree": 8, "disagree": 0}, "on_each_pair's_order": {"agree": 20, "disagree": 3, "too_close_to_tell": 5}}, "HSE06 against r²SCAN": {"on_each_member's_sign": {"agree": 8, "disagree": 0}, "on_each_pair's_order": {"agree": 22, "disagree": 0, "too_close_to_tell": 6}, "mean_difference": 0.0563, "mean_absolute_difference_as_percent_of_the_mean_size": 12.7, "mean_absolute_difference_in_changes_between_members_as_percent_of_their_mean_size": 21.1}, "DD-PBE0 against r²SCAN": {"on_each_member's_sign": {"agree": 8, "disagree": 0}, "on_each_pair's_order": {"agree": 22, "disagree": 0, "too_close_to_tell": 6}, "mean_difference": 0.065, "mean_absolute_difference_as_percent_of_the_mean_size": 13.9, "mean_absolute_difference_in_changes_between_members_as_percent_of_their_mean_size": 22.7}, "HISS against r²SCAN": {"on_each_member's_sign": {"agree": 8, "disagree": 0}, "on_each_pair's_order": {"agree": 20, "disagree": 3, "too_close_to_tell": 5}, "mean_difference": 0.168, "mean_absolute_difference_as_percent_of_the_mean_size": 32.1, "mean_absolute_difference_in_changes_between_members_as_percent_of_their_mean_size": 48.1}, "HSE06, relaxed against r²SCAN": {"on_each_member's_sign": {"agree": 7, "disagree": 0}, "on_each_pair's_order": {"agree": 16, "disagree": 1, "too_close_to_tell": 4}, "mean_difference": 0.0657, "mean_absolute_difference_as_percent_of_the_mean_size": 13.4, "mean_absolute_difference_in_changes_between_members_as_percent_of_their_mean_size": 22.4}}}, {"quantity": "the barrier of the lowest hop found at charge 0 (from two H on metals to H₂), in eV", "methods_and_checks": ["Plane-wave PAW DFT, in periodic amorphous cells of about 72 metal atoms that a learned potential quenched and r²SCAN relaxed. r²SCAN found the structures, and the hybrids are single points there. DD-PBE0 has 1/ε∞ of exact exchange, and HISS is a double range-separated hybrid. \"HSE06, relaxed\" is no single point, but has each structure converged again in HSE06. At each charge DFT relaxed starting structures about the site, and for a full shell that stayed there a learned potential proposed more. The lowest form at the site was taken, which needn't be the lowest in the cell. Where hops were searched, it then settled, step by step, into any lower minimum that it reaches with its electrons kept, either over less than 0.2 eV or, if that minimum is no hop away, by a way no higher than its lowest hop. Values are for the settled form unless they say otherwise. At charge 0 only forms with both H on metals were searched, and others may lie lower. At +2, which was searched less widely, the pair is H₂, or one H on metal with a hydroxyl near it. A hop moves an O or H by over 1.5 Å to another site, or changes what an H is bonded to. It keeps any trapped electrons at every minimum and saddle on its way, and in r²SCAN has a barrier back of at least 0.15 eV. Its barrier is r²SCAN's highest saddle over the start, with no zero-point energy or correction for images. Where it has several, those within 0.1 eV of that one were tested too, and some lower ones, as where its prefactor is large. Its rate adds the waiting time over any of them that lengthens the wait by a quarter or more in some method. An untested one may still be the slowest. A rate is along that one way, and counts no time in any minimum but the start. A hop's end may fall further. A single hop may be undone, so these aren't the activation energies of diffusion. A hop is a site's lowest of its sort in r²SCAN, even where the defect would sooner ionise. A site has no value where none of that sort was converged, and may have none where its search suggests a lower one, so those that have one needn't be typical. Nor has it one in a method in which the hop is shallow, with a filled level at its start or a counted saddle over the conduction edge or within 0.3 eV of it. Against the RPA at the same structures, 36 barriers of defects with H were on average 12% lower in r²SCAN, and 7 to 8% in HSE06 and DD-PBE0, while HISS's scattered by 12%. For 24 of bare vacancies, the root mean square difference was 5% in HSE06 and DD-PBE0, 10% in r²SCAN and 14% in HISS. Converged again in cells eight times as large, in r²SCAN at the lower cutoff, 61 barriers moved by 0.10 eV (root mean square; 12% of their mean), and most where the defect rearranges the film widely. Nine more had saddles whose filled level lay over r²SCAN's conduction edge or within 0.3 eV of it, and at least four of those ionised. Even with their electrons kept at the defect, the nine fell by 25% on average (17% in HSE06 at those structures), and two by over 75%. We found no measured barrier or rate that is known to be this defect's, so these values are unchecked. Models of films' anneals and transistors' drift that were built on like calculations have missed their tests against measurements."], "members": [{"member": "cell 1, site 124 (In3)", "r²SCAN": 0.79, "HSE06": 0.83, "DD-PBE0": 0.85, "HISS": 0.99, "HSE06, relaxed": 0.84}, {"member": "cell 2, site 159 (In2Zn2)", "HSE06": 1.22, "DD-PBE0": 1.25, "HISS": 1.43, "HSE06, relaxed": 1.22}, {"member": "cell 4, site 144 (InZn3)", "HSE06": 1.13, "DD-PBE0": 1.15, "HISS": 1.25, "HSE06, relaxed": 1.13}, {"member": "cell 5, site 107 (In3Zn)", "HSE06": 1.38, "DD-PBE0": 1.42, "HISS": 1.66, "HSE06, relaxed": 1.38}, {"member": "cell 6, site 84 (In4)", "HSE06": 1.04, "DD-PBE0": 1.07, "HISS": 1.22}, {"member": "cell 7, site 113 (In2Ga)", "HSE06": 1.32, "DD-PBE0": 1.34, "HISS": 1.54, "HSE06, relaxed": 1.33}], "agreement": {"margin": 0.05, "all methods": {"on_each_member's_sign": {"agree": 6, "disagree": 0}, "on_each_pair's_order": {"agree": 13, "disagree": 0, "too_close_to_tell": 2}}, "DD-PBE0 against HSE06": {"on_each_member's_sign": {"agree": 6, "disagree": 0}, "on_each_pair's_order": {"agree": 15, "disagree": 0}, "mean_difference": 0.0267, "mean_absolute_difference_as_percent_of_the_mean_size": 2.3, "mean_absolute_difference_in_changes_between_members_as_percent_of_their_mean_size": 3.8}, "HISS against HSE06": {"on_each_member's_sign": {"agree": 6, "disagree": 0}, "on_each_pair's_order": {"agree": 14, "disagree": 0, "too_close_to_tell": 1}, "mean_difference": 0.195, "mean_absolute_difference_as_percent_of_the_mean_size": 16.9, "mean_absolute_difference_in_changes_between_members_as_percent_of_their_mean_size": 27.4}, "HSE06, relaxed against HSE06": {"on_each_member's_sign": {"agree": 5, "disagree": 0}, "on_each_pair's_order": {"agree": 9, "disagree": 0, "too_close_to_tell": 1}, "mean_difference": 0.004, "mean_absolute_difference_as_percent_of_the_mean_size": 0.3, "mean_absolute_difference_in_changes_between_members_as_percent_of_their_mean_size": 2.3}}}, {"quantity": "the barrier of the lowest hop found at charge 0 (from two H on metals to one H on metal and a hydroxyl), in eV", "methods_and_checks": ["Plane-wave PAW DFT, in periodic amorphous cells of about 72 metal atoms that a learned potential quenched and r²SCAN relaxed. r²SCAN found the structures, and the hybrids are single points there. DD-PBE0 has 1/ε∞ of exact exchange, and HISS is a double range-separated hybrid. \"HSE06, relaxed\" is no single point, but has each structure converged again in HSE06. At each charge DFT relaxed starting structures about the site, and for a full shell that stayed there a learned potential proposed more. The lowest form at the site was taken, which needn't be the lowest in the cell. Where hops were searched, it then settled, step by step, into any lower minimum that it reaches with its electrons kept, either over less than 0.2 eV or, if that minimum is no hop away, by a way no higher than its lowest hop. Values are for the settled form unless they say otherwise. At charge 0 only forms with both H on metals were searched, and others may lie lower. At +2, which was searched less widely, the pair is H₂, or one H on metal with a hydroxyl near it. A hop moves an O or H by over 1.5 Å to another site, or changes what an H is bonded to. It keeps any trapped electrons at every minimum and saddle on its way, and in r²SCAN has a barrier back of at least 0.15 eV. Its barrier is r²SCAN's highest saddle over the start, with no zero-point energy or correction for images. Where it has several, those within 0.1 eV of that one were tested too, and some lower ones, as where its prefactor is large. Its rate adds the waiting time over any of them that lengthens the wait by a quarter or more in some method. An untested one may still be the slowest. A rate is along that one way, and counts no time in any minimum but the start. A hop's end may fall further. A single hop may be undone, so these aren't the activation energies of diffusion. A hop is a site's lowest of its sort in r²SCAN, even where the defect would sooner ionise. A site has no value where none of that sort was converged, and may have none where its search suggests a lower one, so those that have one needn't be typical. Nor has it one in a method in which the hop is shallow, with a filled level at its start or a counted saddle over the conduction edge or within 0.3 eV of it. Against the RPA at the same structures, 36 barriers of defects with H were on average 12% lower in r²SCAN, and 7 to 8% in HSE06 and DD-PBE0, while HISS's scattered by 12%. For 24 of bare vacancies, the root mean square difference was 5% in HSE06 and DD-PBE0, 10% in r²SCAN and 14% in HISS. Converged again in cells eight times as large, in r²SCAN at the lower cutoff, 61 barriers moved by 0.10 eV (root mean square; 12% of their mean), and most where the defect rearranges the film widely. Nine more had saddles whose filled level lay over r²SCAN's conduction edge or within 0.3 eV of it, and at least four of those ionised. Even with their electrons kept at the defect, the nine fell by 25% on average (17% in HSE06 at those structures), and two by over 75%. We found no measured barrier or rate that is known to be this defect's, so these values are unchecked. Models of films' anneals and transistors' drift that were built on like calculations have missed their tests against measurements."], "members": [{"member": "cell 1, site 124 (In3)", "r²SCAN": 1.3, "HSE06": 1.33, "DD-PBE0": 1.35, "HISS": 1.52, "HSE06, relaxed": 1.34}, {"member": "cell 2, site 159 (In2Zn2)", "r²SCAN": 1.39, "HSE06": 1.49, "DD-PBE0": 1.52, "HISS": 1.76, "HSE06, relaxed": 1.48}, {"member": "cell 3, site 136 (In3Ga)", "r²SCAN": 0.72, "HSE06": 0.78, "DD-PBE0": 0.79, "HISS": 0.96, "HSE06, relaxed": 0.78}, {"member": "cell 4, site 144 (InZn3)", "r²SCAN": 1.62, "HSE06": 1.83, "DD-PBE0": 1.86, "HISS": 2.2, "HSE06, relaxed": 1.82}, {"member": "cell 6, site 84 (In4)", "r²SCAN": 1.12, "HSE06": 1.17, "DD-PBE0": 1.19, "HISS": 1.4}, {"member": "cell 7, site 113 (In2Ga)", "r²SCAN": 1.12, "HSE06": 1.21, "DD-PBE0": 1.24, "HISS": 1.54, "HSE06, relaxed": 1.23}], "agreement": {"margin": 0.05, "all methods": {"on_each_member's_sign": {"agree": 6, "disagree": 0}, "on_each_pair's_order": {"agree": 13, "disagree": 0, "too_close_to_tell": 2}}, "HSE06 against r²SCAN": {"on_each_member's_sign": {"agree": 6, "disagree": 0}, "on_each_pair's_order": {"agree": 14, "disagree": 0, "too_close_to_tell": 1}, "mean_difference": 0.09, "mean_absolute_difference_as_percent_of_the_mean_size": 7.4, "mean_absolute_difference_in_changes_between_members_as_percent_of_their_mean_size": 19.7}, "DD-PBE0 against r²SCAN": {"on_each_member's_sign": {"agree": 6, "disagree": 0}, "on_each_pair's_order": {"agree": 14, "disagree": 0, "too_close_to_tell": 1}, "mean_difference": 0.113, "mean_absolute_difference_as_percent_of_the_mean_size": 9.4, "mean_absolute_difference_in_changes_between_members_as_percent_of_their_mean_size": 21.5}, "HISS against r²SCAN": {"on_each_member's_sign": {"agree": 6, "disagree": 0}, "on_each_pair's_order": {"agree": 13, "disagree": 0, "too_close_to_tell": 2}, "mean_difference": 0.352, "mean_absolute_difference_as_percent_of_the_mean_size": 29.0, "mean_absolute_difference_in_changes_between_members_as_percent_of_their_mean_size": 44.3}, "HSE06, relaxed against r²SCAN": {"on_each_member's_sign": {"agree": 5, "disagree": 0}, "on_each_pair's_order": {"agree": 10, "disagree": 0}, "mean_difference": 0.1, "mean_absolute_difference_as_percent_of_the_mean_size": 8.1, "mean_absolute_difference_in_changes_between_members_as_percent_of_their_mean_size": 17.9}}}]}